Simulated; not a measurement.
{"material": "amorphous Si₀.₉La₀.₁O₁.₁₉N₀.₅₁ on 4H-SiC", "family": "amorphous insulators on GaN and silicon carbide", "design": {"channel": "4H-SiC", "host": "Si", "guest": "La", "share": 0.1, "nitrogen": 0.3}, "what": "one cell of amorphous Si₀.₉La₀.₁O₁.₁₉N₀.₅₁", "formula": "La4N22O51Si39", "method": "Quenched from the melt with the learned potential PET-MAD, which also gave the vibrations, and relaxed with its cell in r²SCAN (our DFT code). The gap with vibrations is from one snapshot, so its difference from the gap at rest is noisy. A gap is at Γ. It passes over one filled level for every 20 anions, and up to as many empty ones that are spread over fewer than ten atoms. The optical permittivity is from r²SCAN in VASP.", "check_against_measurements": {"summary": "Barriers for holes were compared with 18 photoemission values from three groups, mostly of simple oxides on GaN. A change of insulator within one group's values was 0.63 eV off, against 1.03 eV for predicting no change, but among the metal oxides alone it was hardly better than predicting no change. Barriers for electrons failed the same check (1.6 eV off, no better than no change), and oxynitrides, the interface's own dipole and the other properties are unchecked.", "properties": {"barrier for holes": {"bar": "missed, with an error in a change of 0.63 eV, where 0.5 was allowed and predicting no change gives 1.03", "least_change_taken_as_resolved": "0.65 eV"}}, "failed": {"barrier for electrons": "an error in a change of 1.63 eV, against a bar of 0.50 and 1.60 for predicting no change"}}, "known_limit": "Against 12 measured cases on GaN and SiC, ten of this method's conduction edges were within about 0.8 eV, as often high as low. MgO's was about 3 eV too low, and that of an oxide of Al and Ti 1.5 eV too high. So a change in the barrier for electrons between insulators was no better than predicting none.", "caveats": ["By our own rule, a cell is partly crystallised if its cations' strongest Bragg peak is over half a perfect crystal's. Glassy ones have 0.15 to 0.4 of it, and some lie between.", "The hybrid's gaps of these glasses can miss those of real films by about 2 eV either way. Silica's is 9.9 eV against a measured 8.9 (Afanas'ev and Stesmans, 2000), and MgO's barriers on GaN are 2.3 eV for holes and 0.1 for electrons, against a measured 1.2 and 2.8 (Supardan and colleagues, 2019)."], "quench_ps": 13.8, "partly_crystallised": false, "density_g_cm3": 2.928, "optical_permittivity_zz": 2.842, "gap_ev": {"r2scan": 4.265, "hse06": 5.026, "dielectric_dependent_pbe0": 6.682, "dielectric_dependent_pbe0_with_vibrations": 6.516}, "cations": {"La": {"anions_around": 6.25, "median_bond_angstrom": 2.494}, "Si": {"anions_around": 3.949, "median_bond_angstrom": 1.646}}, "largest_force_left_ev_angstrom": 0.042, "structure_from_learned_potential": {"lattice_angstrom": [[11.655, 0.0, 0.0], [0.0, 11.655, 0.0], [0.0, 0.0, 11.655]], "sites_fractional": [["O", 0.2327, 0.5036, 0.1718], ["N", 0.9882, 0.5186, 0.927], ["O", 0.495, 0.9718, 0.907], ["O", 0.3487, 0.5787, 0.3482], ["Si", 0.2286, 0.2253, 0.4853], ["O", 0.3801, 0.8735, 0.7477], ["N", 0.4473, 0.3303, 0.924], ["Si", 0.8589, 0.4691, 0.2076], ["Si", 0.0012, 0.5104, 0.7853], ["Si", 0.4606, 0.539, 0.651], ["O", 0.2139, 0.7987, 0.6293], ["Si", 0.8997, 0.9046, 0.7065], ["Si", 0.1119, 0.0517, 0.3231], ["N", 0.4031, 0.6593, 0.6737], ["Si", 0.6675, 0.9805, 0.586], ["O", 0.0551, 0.6951, 0.3803], ["Si", 0.4297, 0.2253, 0.028], ["Si", 0.6926, 0.535, 0.9907], ["Si", 0.7717, 0.2376, 0.7664], ["Si", 0.9199, 0.6634, 0.3982], ["O", 0.1427, 0.9224, 0.8174], ["O", 0.8027, 0.9722, 0.629], ["O", 0.8548, 0.241, 0.6616], ["O", 0.8151, 0.0009, 0.3481], ["Si", 0.1467, 0.9077, 0.6799], ["Si", 0.5738, 0.3592, 0.8498], ["O", 0.5795, 0.265, 0.2802], ["N", 0.8566, 0.9582, 0.1136], ["O", 0.5675, 0.5758, 0.0325], ["O", 0.0584, 0.3843, 0.7564], ["O", 0.2743, 0.4389, 0.7568], ["La", 0.5319, 0.2713, 0.5776], ["O", 0.654, 0.1113, 0.543], ["Si", 0.5056, 0.8218, 0.4344], ["Si", 0.6423, 0.3778, 0.3336], ["N", 0.249, 0.0469, 0.2558], ["Si", 0.5683, 0.9161, 0.2264], ["Si", 0.7958, 0.7574, 0.871], ["N", 0.23, 0.2198, 0.774], ["O", 0.8871, 0.5656, 0.3069], ["O", 0.559, 0.4874, 0.32], ["N", 0.6403, 0.8862, 0.4743], ["O", 0.0492, 0.6215, 0.7111], ["N", 0.5585, 0.1675, 0.0617], ["O", 0.058, 0.9177, 0.0161], ["Si", 0.3529, 0.784, 0.6427], ["Si", 0.6191, 0.1661, 0.1911], ["O", 0.1751, 0.3235, 0.5697], ["O", 0.6759, 0.8371, 0.2623], ["O", 0.8991, 0.6306, 0.5297], ["N", 0.1879, 0.3357, 0.9881], ["O", 0.2149, 0.0225, 0.6399], ["Si", 0.2851, 0.1961, 0.2473], ["Si", 0.0947, 0.7911, 0.2888], ["O", 0.674, 0.4069, 0.935], ["O", 0.3338, 0.1813, 0.5683], ["Si", 0.887, 0.6054, 0.9808], ["N", 0.9925, 0.123, 0.2595], ["O", 0.7122, 0.8643, 0.8827], ["N", 0.2351, 0.7697, 0.2496], ["O", 0.4104, 0.8493, 0.53], ["La", 0.9724, 0.3148, 0.976], ["Si", 0.2954, 0.6229, 0.2283], ["O", 0.5867, 0.0482, 0.2599], ["La", 0.7181, 0.0325, 0.9695], ["O", 0.8744, 0.5184, 0.7186], ["O", 0.4494, 0.7564, 0.9526], ["N", 0.4732, 0.4728, 0.5267], ["N", 0.7576, 0.6201, 0.8948], ["N", 0.6337, 0.2622, 0.7595], ["N", 0.8083, 0.5336, 0.0859], ["O", 0.5293, 0.6852, 0.4247], ["O", 0.5905, 0.9549, 0.6987], ["O", 0.3947, 0.6541, 0.1388], ["Si", 0.3191, 0.8984, 0.2291], ["Si", 0.8627, 0.053, 0.2194], ["Si", 0.0149, 0.2772, 0.2658], ["Si", 0.7498, 0.8756, 0.3728], ["N", 0.8595, 0.765, 0.7324], ["O", 0.3521, 0.912, 0.0928], ["Si", 0.2079, 0.2017, 0.9244], ["Si", 0.3763, 0.441, 0.8543], ["O", 0.3274, 0.1416, 0.9721], ["Si", 0.9503, 0.8524, 0.0753], ["O", 0.9837, 0.3079, 0.3957], ["Si", 0.2339, 0.3702, 0.1194], ["O", 0.1593, 0.2769, 0.2234], ["N", 0.8998, 0.7523, 0.9823], ["O", 0.3574, 0.549, 0.9402], ["Si", 0.0545, 0.9945, 0.9004], ["Si", 0.4747, 0.5564, 0.408], ["O", 0.3089, 0.2528, 0.3743], ["Si", 0.4581, 0.8822, 0.0073], ["O", 0.5701, 0.8977, 0.089], ["N", 0.4491, 0.8747, 0.3017], ["O", 0.8201, 0.1973, 0.8862], ["O", 0.9276, 0.9753, 0.8278], ["O", 0.0046, 0.7822, 0.1842], ["O", 0.4216, 0.0927, 0.7372], ["O", 0.1351, 0.1304, 0.4408], ["Si", 0.1832, 0.3429, 0.7106], ["O", 0.8471, 0.7814, 0.3875], ["O", 0.0164, 0.9092, 0.6295], ["O", 0.082, 0.9193, 0.3467], ["Si", 0.4433, 0.631, 0.0119], ["Si", 0.474, 0.9684, 0.77], ["La", 0.841, 0.2017, 0.4737], ["N", 0.0828, 0.1309, 0.9332], ["N", 0.3542, 0.2793, 0.1489], ["O", 0.7641, 0.1529, 0.184], ["Si", 0.2946, 0.1219, 0.6907], ["O", 0.6821, 0.3372, 0.461], ["N", 0.4979, 0.4567, 0.7651], ["N", 0.9611, 0.3707, 0.172], ["O", 0.7548, 0.3938, 0.2591], ["Si", 0.9148, 0.6436, 0.6656]]}, "structure_after_r2scan": {"lattice_angstrom": [[11.714, 0.042, -0.162], [0.042, 11.426, -0.273], [-0.162, -0.273, 11.767]], "sites_fractional": [["O", 0.2309, 0.509, 0.1733], ["N", 0.9803, 0.5107, 0.9212], ["O", 0.4977, 0.9723, 0.9099], ["O", 0.3511, 0.5842, 0.35], ["Si", 0.2329, 0.2273, 0.4871], ["O", 0.3847, 0.877, 0.7452], ["N", 0.4446, 0.3282, 0.9248], ["Si", 0.8533, 0.4701, 0.2014], ["Si", 0.9951, 0.5043, 0.7817], ["Si", 0.4597, 0.5341, 0.6518], ["O", 0.2183, 0.7918, 0.6241], ["Si", 0.9006, 0.8987, 0.7068], ["Si", 0.1116, 0.0549, 0.321], ["N", 0.4115, 0.6613, 0.672], ["Si", 0.6719, 0.9856, 0.5895], ["O", 0.058, 0.6965, 0.3719], ["Si", 0.4281, 0.2264, 0.0301], ["Si", 0.6895, 0.5362, 0.9853], ["Si", 0.7643, 0.2295, 0.7696], ["Si", 0.9255, 0.6663, 0.3963], ["O", 0.1463, 0.9133, 0.8168], ["O", 0.8054, 0.9726, 0.6344], ["O", 0.8526, 0.2413, 0.674], ["O", 0.8168, 0.0048, 0.3506], ["Si", 0.1481, 0.9001, 0.6797], ["Si", 0.566, 0.3513, 0.847], ["O", 0.5789, 0.2645, 0.2911], ["N", 0.8589, 0.9562, 0.115], ["O", 0.5691, 0.5838, 0.031], ["O", 0.0529, 0.3763, 0.7499], ["O", 0.2649, 0.4445, 0.7652], ["La", 0.5352, 0.2693, 0.5649], ["O", 0.6654, 0.117, 0.5444], ["Si", 0.5072, 0.8253, 0.4359], ["Si", 0.6471, 0.383, 0.3339], ["N", 0.2473, 0.0496, 0.2569], ["Si", 0.5681, 0.9108, 0.2282], ["Si", 0.7933, 0.7534, 0.8636], ["N", 0.2284, 0.2198, 0.774], ["O", 0.8827, 0.5692, 0.3027], ["O", 0.5592, 0.4903, 0.3217], ["N", 0.6422, 0.891, 0.4746], ["O", 0.0472, 0.6169, 0.7171], ["N", 0.5563, 0.1686, 0.0671], ["O", 0.06, 0.9168, 0.0156], ["Si", 0.3574, 0.7851, 0.6379], ["Si", 0.6165, 0.1653, 0.1967], ["O", 0.1811, 0.3283, 0.5725], ["O", 0.678, 0.8336, 0.2639], ["O", 0.9149, 0.6273, 0.5243], ["N", 0.1862, 0.3362, 0.9907], ["O", 0.2121, 0.0175, 0.6417], ["Si", 0.2835, 0.2004, 0.2493], ["Si", 0.0959, 0.7911, 0.2827], ["O", 0.6673, 0.4034, 0.9319], ["O", 0.3344, 0.1748, 0.5694], ["Si", 0.8826, 0.6022, 0.9759], ["N", 0.992, 0.1264, 0.2601], ["O", 0.7091, 0.8624, 0.8764], ["N", 0.2364, 0.7732, 0.2472], ["O", 0.4119, 0.8532, 0.5299], ["La", 0.9722, 0.31, 0.9737], ["Si", 0.2992, 0.6278, 0.2301], ["O", 0.5845, 0.0475, 0.2613], ["La", 0.7161, 0.0294, 0.978], ["O", 0.8724, 0.5136, 0.7062], ["O", 0.4395, 0.7572, 0.9546], ["N", 0.4749, 0.4701, 0.5243], ["N", 0.7529, 0.6155, 0.8892], ["N", 0.6268, 0.2534, 0.7548], ["N", 0.8067, 0.5345, 0.0797], ["O", 0.5343, 0.6866, 0.4315], ["O", 0.593, 0.966, 0.6988], ["O", 0.3999, 0.6544, 0.145], ["Si", 0.3203, 0.9024, 0.2299], ["Si", 0.8619, 0.0529, 0.2242], ["Si", 0.0131, 0.2827, 0.266], ["Si", 0.751, 0.8787, 0.3756], ["N", 0.8547, 0.7596, 0.7272], ["O", 0.3555, 0.9196, 0.0969], ["Si", 0.2083, 0.201, 0.9224], ["Si", 0.3722, 0.4392, 0.8563], ["O", 0.3276, 0.1396, 0.9696], ["Si", 0.9534, 0.8511, 0.0705], ["O", 0.9846, 0.3207, 0.3945], ["Si", 0.2321, 0.3718, 0.1221], ["O", 0.1577, 0.2826, 0.2259], ["N", 0.8992, 0.7508, 0.9739], ["O", 0.3556, 0.5488, 0.9455], ["Si", 0.0583, 0.9876, 0.8996], ["Si", 0.4758, 0.5581, 0.4111], ["O", 0.3102, 0.2564, 0.3793], ["Si", 0.4566, 0.887, 0.0084], ["O", 0.5704, 0.892, 0.0909], ["N", 0.451, 0.874, 0.3031], ["O", 0.8114, 0.1902, 0.8891], ["O", 0.9307, 0.9682, 0.8298], ["O", 0.0082, 0.7774, 0.1752], ["O", 0.4211, 0.097, 0.7429], ["O", 0.1357, 0.1344, 0.441], ["Si", 0.1807, 0.3427, 0.713], ["O", 0.8513, 0.7866, 0.3956], ["O", 0.016, 0.897, 0.6317], ["O", 0.0798, 0.9221, 0.3431], ["Si", 0.4419, 0.6343, 0.0169], ["Si", 0.4787, 0.9729, 0.7722], ["La", 0.8517, 0.2164, 0.483], ["N", 0.0854, 0.1285, 0.9287], ["N", 0.3512, 0.2798, 0.1521], ["O", 0.7602, 0.1511, 0.1896], ["Si", 0.2951, 0.1199, 0.6904], ["O", 0.6947, 0.3486, 0.4593], ["N", 0.4882, 0.4487, 0.7637], ["N", 0.9569, 0.3699, 0.1701], ["O", 0.7469, 0.3976, 0.2471], ["Si", 0.917, 0.6389, 0.6602]]}, "run_times": ["r²SCAN and HSE06 on the channel's crystal in our DFT code (8 atoms): 8 s on 16 vCPUs (Intel Xeon).", "melt, quench and vibrations of the glass with PET-MAD, 6 runs (116 atoms): 2,713 to 3,152 s each on 4 vCPUs (AMD EPYC).", "r²SCAN relaxation of the glass in our DFT code, 6 runs (116 atoms): 167 to 418 s each on 16 vCPUs (AMD EPYC, Intel Xeon).", "levels of the glass in our DFT code, once with HSE06 and twice with dielectric-dependent PBE0, 6 runs (116 atoms): 195 to 285 s each on 16 vCPUs (AMD EPYC).", "melt and quench of the insulator on the channel with PET-MAD, 10 runs (289 atoms): 888 to 1,805 s each on 16 vCPUs (AMD EPYC, Intel Xeon).", "r²SCAN relaxation of the stack in our DFT code, 10 runs (385 atoms): 167 to 795 s each on 16 vCPUs (AMD EPYC, Intel Xeon)."]}